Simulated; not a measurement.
{"formula": "Ga(SO4)F", "space_group": "P-1", "property": "electronic permittivity and Born charges", "method": {"name": "HSE06 perturbation theory, with the ions held, on the structure from r²SCAN", "program": "dft", "known_error": "In our tests of HSE06 on 19 crystals without moments, the electronic permittivity was typically 2% from the measured one, and at worst 35% too low."}, "notes": ["The indices and the reflectance, at normal incidence, hold well below the gap and above the vibrations, and the polarisability is by Clausius and Mossotti's relation. A single permittivity is a mean over directions, and the single index and the reflectance follow from the mean electronic permittivity. The principal indices are listed lowest first, and the birefringence is their spread.", "Tensors have x along a and y in the plane of a and b, and a Born tensor is that of the atom at its site's listed position, with a row for each direction of the field. An element's sites are numbered in the structure's order.", "The structure's stability wasn't tested in HSE06.", "The remaining notes are on the crystal's structure and ground state.", "The gap in r²SCAN is typically 20 to 30% too narrow, by our tests."], "values": {"electronic_permittivity": 2.55, "refractive_index": 1.6, "principal_refractive_indices": [1.572, 1.596, 1.624], "birefringence": 0.052, "reflectance_below_the_gap": 0.053, "electronic_polarisability_Å3_per_formula_unit": 6.53, "electronic_permittivity_tensor": [[2.57, 0, -0.06], [0, 2.53, 0.05], [-0.06, 0.05, 2.56]], "born_charges_e": [{"site": "Ga1", "mean": 3.54, "tensor": [[4.16, -0.31, -0.07], [0.02, 2.77, 0.06], [0.17, 0.44, 3.68]]}, {"site": "Ga2", "mean": 3.51, "tensor": [[2.92, -0.03, -0.07], [0.04, 4.14, -0.38], [-0.48, 0.23, 3.47]]}, {"site": "S", "mean": 3.79, "tensor": [[3.85, 0.25, -0.21], [-0.12, 3.66, 0.7], [-0.08, -0.17, 3.86]]}, {"site": "O1", "mean": -1.6, "tensor": [[-1.01, 0.3, 0.24], [0.33, -2.19, -1.0], [0.25, -0.84, -1.58]]}, {"site": "O2", "mean": -1.51, "tensor": [[-1.99, -0.2, -0.76], [-0.27, -0.98, -0.25], [-0.82, -0.15, -1.57]]}, {"site": "O3", "mean": -1.56, "tensor": [[-2.32, 0.14, 0.8], [0.25, -0.96, -0.22], [0.8, -0.14, -1.39]]}, {"site": "O4", "mean": -1.48, "tensor": [[-1.14, -0.42, 0.29], [-0.3, -2.0, 0.56], [0.26, 0.68, -1.31]]}, {"site": "F", "mean": -1.16, "tensor": [[-0.94, 0.1, -0.29], [0.08, -0.99, 0.37], [-0.25, 0.29, -1.57]]}]}, "structure": {"cell": {"a": 5.101, "b": 5.053, "c": 7.24, "alpha": 67.61, "beta": 68.44, "gamma": 83.83}, "sites": [["Ga", "1a", 0, 0, 0], ["Ga", "1g", 0, 0.5, 0.5], ["S", "2i", 0.3595, 0.0698, 0.2616], ["O", "2i", 0.2403, 0.2016, 0.4229], ["O", "2i", 0.2159, 0.1703, 0.1045], ["O", "2i", 0.3392, 0.8433, 0.8468], ["O", "2i", 0.3325, 0.7541, 0.369], ["F", "2i", 0.0627, 0.351, 0.7628]], "relaxed_in": "r²SCAN", "starting_structure": "a calculated one from the Open Quantum Materials Database"}, "ground_state": {"method": "r²SCAN", "program": "dft", "energy_above_hull_meV_per_atom": 0, "magnetic_order": "none"}, "run_times": {"this_property": ["HSE06 single point (14 atoms, 18 k-points): 13 s on 16 vCPUs (Intel Xeon).", "HSE06 DFPT permittivity and Born charges with their ground state (14 atoms, 18 k-points, further k-points of its own for the field's response): 59 s on 16 vCPUs (Intel Xeon).", "Together these used 19 vCPU-minutes."]}}